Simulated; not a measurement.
{"formula": "Yb2Te4O11", "space_group": "C2/c", "property": "magnetic ordering temperature, exchange couplings and magnons", "method": {"name": "r²SCAN fit to collinear orders' energies, with a classical Monte Carlo", "program": "The DFT code and UppASD 6.0.2", "known_error": "Our tests had too few crystals with such spins to give its error."}, "notes": ["These values belong to the calculated collinear order, which may well not be the real one, and another order would have others.", "The couplings are from the energies of collinear orders, with the relaxed crystal held. 14 runs were made, in cells of up to 68 atoms. The k-meshes have 24 to 48 points.", "The Curie–Weiss temperature is much rougher than an ordering temperature, and can have the wrong sign where couplings compete.", "With the same couplings, quantum spins S would have mean-field and Curie–Weiss temperatures (S + 1)/S times as large as these classical ones.", "The remaining notes are on the crystal's structure and ground state.", "r²SCAN binds trivalent Yb too weakly, by about 0.6 eV for each Yb atom beyond its usual error, and divalent YbCl₂ by 0.4, in our tests against measurement. It also puts Yb's filled 4f levels too high, which narrows the gap of a compound of divalent Yb or closes it.", "Beside the open 4f shell of trivalent Ce, Eu or Yb, the gap in r²SCAN usually opens at the 4f levels, and was 4 to 8 times too narrow in our tests on five oxides.", "r²SCAN can choose the wrong magnetic order, or give one to a crystal that really has none."], "caution": "Some of these results are doubtful; see the notes after them.", "structure": {"cell": {"a": 12.311, "b": 5.088, "c": 16.045, "beta": 105.78}, "sites": [["Yb", "8f", 0.1193, 0.2483, 0.0364], ["Te", "8f", 0.1213, 0.2191, 0.6977], ["Te", "8f", 0.1285, 0.2202, 0.3753], ["O", "4e", 0, 0.6491, 0.25], ["O", "8f", 0.0226, 0.0781, 0.5944], ["O", "8f", 0.0695, 0.3958, 0.4556], ["O", "8f", 0.1478, 0.4434, 0.1661], ["O", "8f", 0.2086, 0.0447, 0.9485], ["O", "8f", 0.2455, 0.0614, 0.6255]], "relaxed_in": "r²SCAN", "starting_structure": "a measured one from the Crystallography Open Database"}, "values": {"curie_temperature_K": null}, "ground_state": {"method": "r²SCAN", "program": "dft", "energy_above_hull_meV_per_atom": 0, "magnetic_order": "ferromagnetic", "kind_of_order_is_decided_in_this_method": false}, "notes_on_the_results": {"notes": ["The fit is too poor for any of the figures below to be given as a value. Such a misfit comes from couplings of more than two spins, from orbitals that are filled differently in different orders, or from longer couplings than could be fitted.", "They are fitted to E = −Σ J e·e over pairs of unit vectors, so a positive J favours parallel spins. There are 8 couplings, out to 7.2 Å, which take in those of longer bonds. Of the couplings, 5 are too small to tell from none, and taken as none. The fit has no separate term for one bond within that reach, at 6.31 Å, so its coupling is either missing or taken in by others. The fit misses the energies by 0.02 meV per spin, where those energies span 0.25 meV per spin. The spins are Yb 1.0 μB, by the orders' net moments. Spin–orbit coupling is left out, and the functional describes the f moments of Yb badly, so what follows may be far from the truth.", "The chief couplings in meV, each with the first atom's number of such neighbours: Yb–Yb +0.09 (1 at 3.71 Å), −0.09 (1 at 3.81 Å), +0.04 (1 at 6.28 Å).", "All of one atom's couplings add up to: Yb +0.04 meV.", "Cooled in UppASD, the model ends in a spiral or canted state, 0.09 meV per spin below this order. That gain is 82.4% of the cooled state's energy. In that state the Yb–Yb pairs at 3.81 Å that are parallel in this order have a mean cosine of −1.00.", "In a classical Monte Carlo (UppASD) the cooled state orders at 0.28 K, against 0.87 K in mean field. That state isn't the collinear order that was calculated. In one direction its order has next to no stiffness, since its layers or chains are hardly coupled or since couplings cancel, and a lone layer or chain of such spins never quite orders. So the Monte Carlo's figure is only an estimate: the temperature at which the order spreads across the finite sample that was simulated, or across one of its layers. Whether and where the real crystal orders would depend on its anisotropy and on quantum fluctuations, which are left out. The Curie–Weiss temperature is +0.15 K for these classical spins.", "The remaining notes are on the crystal's structure and ground state.", "The magnetic order is undecided, since the lowest states are too close to rank with confidence.", "The ground state's band edges weren't searched for again with spin–orbit coupling, so its gap with that may be too wide."]}, "run_times": {"this_property": ["r²SCAN single point, 14 runs (spin-polarised): from 37 s to 2.3 min (both of those: 68 atoms, 24 k-points) on 16 vCPUs (AMD EPYC), summing to 16 min.", "UppASD, classical Heisenberg Monte Carlo temperature scan with the model's ground state (4 spins and 6 couplings per cell, supercells of some thousands of spins): 58 s on 16 vCPUs (AMD EPYC).", "Together these used 4.5 vCPU-hours."]}}